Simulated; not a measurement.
{"formula": "PdSeI2", "space_group": "P-1", "property": "Bader charges", "method": {"name": "r²SCAN+rVV10, with Bader's analysis of the density", "program": "our DFT code", "known_error": "In our tests on over 100 crystals, our DFT code's and VASP's mean charges of an element differed by 0.01 e in the median, and by about 0.3 e at most, in perchlorates, where our DFT code's match a calculation with all the electrons."}, "notes": ["Sites are numbered by element in the order of the structure's list, and are given only where an element's atoms differ by 0.05 e or more.", "A Bader charge is not an oxidation state: in a salt it's usually smaller, and in an alloy it also counts how the atoms share the space.", "Our own script averages the atoms' charges, and gives any maximum of the density on a bond between two like atoms of a non-metal or metalloid to those atoms.", "The values leave out spin–orbit coupling."], "caution": "The crystal's structure or ground state is in some doubt; see the notes after the results.", "values": {"mean_charges_e": {"Pd": 0.19, "Se": -0.01, "I": -0.09}, "charges_of_unlike_sites_e": {"I1": -0.02, "I2": -0.16}, "mean_basin_volumes_Å3": {"Pd": 19.0, "Se": 23.9, "I": 38.8}}, "structure": {"cell": {"a": 4.264, "b": 6.988, "c": 9.048, "alpha": 113.9, "beta": 93.18, "gamma": 99.44}, "sites": [["Pd", "2i", 0.2495, 0.2376, 0.4976], ["Se", "2i", 0.1498, 0.8515, 0.3468], ["I", "2i", 0.1858, 0.2235, 0.9258], ["I", "2i", 0.3724, 0.6571, 0.6971]], "relaxed_in": "r²SCAN+rVV10", "starting_structure": "a calculated one, made by putting other elements into a structure from the Materials Project or the Crystallography Open Database and relaxing it with the learned potential PET-OMat"}, "ground_state": {"method": "r²SCAN+rVV10", "program": "our DFT code", "energy_above_hull_meV_per_atom": 16, "magnetic_order": "none"}, "notes_on_the_results": {"notes": ["The remaining notes are on the crystal's structure and ground state.", "In our tests on compounds of Rh, Ir, Pd, Pt or Au with oxygen or a halogen, so narrow a gap in r²SCAN+rVV10 was typically 45 to 65% narrower than HSE06's, which may itself be too wide."]}, "run_times": {"this_property": ["Our DFT code, r²SCAN+rVV10 single point with Bader charges (8 atoms, 160 k-points): 20 s on 16 vCPUs (Intel Xeon)."]}}